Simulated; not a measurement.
{"series": "Responses to fields and strains: AlN with n Mg on cation sites and n Hf on cation sites, in a cell of 48 formula units, with the dopants filling whole columns along c, stress-free", "what_changes": "the number n", "about": "These values are gathered from the members' own records, and the series may have further members that aren't given here. A pair of members is compared in the methods that have both. The methods disagree on it if two put it in opposite orders, each by more than any stated margin, and it's otherwise too close to tell if one is within that margin. Signs are counted likewise. A percentage is null where the mean size is within the margin. Agreement between methods doesn't show that they're right.", "quantities": [{"quantity": "the wurtzite phase's static permittivity along c", "methods_and_checks": ["DFT, for one domain at 0 K, from structures that the learned potential PET-MAD proposed. Each functional has its own relaxations. Against measurements, the static permittivity of stress-free cells in r²SCAN+rVV10 had errors of −35 to +15% (9 values) in AlN and its alloys."], "members": [{"member": "n = 0 (Al48N48)", "r²SCAN+rVV10": 9.15, "r²SCAN": 9.17, "PBEsol": 9.79, "LDA": 9.53, "HSE06": 9.15}, {"member": "n = 6 (Al36Mg6Hf6N48)", "r²SCAN+rVV10": 11.76, "r²SCAN": 11.83, "PBEsol": 12.65, "LDA": 12.31, "HSE06": 11.88}, {"member": "n = 12 (Al24Mg12Hf12N48)", "r²SCAN+rVV10": 16.22, "r²SCAN": 16.38, "PBEsol": 17.69, "LDA": 17.18, "HSE06": 16.49}], "agreement": {"margin": 0.05, "all methods": {"on_each_member's_sign": {"agree": 3, "disagree": 0}, "on_each_pair's_order": {"agree": 3, "disagree": 0}}, "r²SCAN against r²SCAN+rVV10": {"on_each_member's_sign": {"agree": 3, "disagree": 0}, "on_each_pair's_order": {"agree": 3, "disagree": 0}, "mean_difference": 0.0833, "mean_absolute_difference_as_percent_of_the_mean_size": 0.7, "mean_absolute_difference_in_changes_between_members_as_percent_of_their_mean_size": 2.0}, "PBEsol against r²SCAN+rVV10": {"on_each_member's_sign": {"agree": 3, "disagree": 0}, "on_each_pair's_order": {"agree": 3, "disagree": 0}, "mean_difference": 1.0, "mean_absolute_difference_as_percent_of_the_mean_size": 8.1, "mean_absolute_difference_in_changes_between_members_as_percent_of_their_mean_size": 11.7}, "LDA against r²SCAN+rVV10": {"on_each_member's_sign": {"agree": 3, "disagree": 0}, "on_each_pair's_order": {"agree": 3, "disagree": 0}, "mean_difference": 0.63, "mean_absolute_difference_as_percent_of_the_mean_size": 5.1, "mean_absolute_difference_in_changes_between_members_as_percent_of_their_mean_size": 8.2}, "HSE06 against r²SCAN+rVV10": {"on_each_member's_sign": {"agree": 3, "disagree": 0}, "on_each_pair's_order": {"agree": 3, "disagree": 0}, "mean_difference": 0.13, "mean_absolute_difference_as_percent_of_the_mean_size": 1.1, "mean_absolute_difference_in_changes_between_members_as_percent_of_their_mean_size": 3.8}}}, {"quantity": "the wurtzite phase's e33, in C/m²", "methods_and_checks": ["DFT, for one domain at 0 K, from structures that the learned potential PET-MAD proposed. Each functional has its own relaxations. Against measurements, the constants e of stress-free cells in r²SCAN+rVV10 had errors of −13 to +24% (14 values) in AlN and its alloys."], "members": [{"member": "n = 0 (Al48N48)", "r²SCAN+rVV10": 1.51, "r²SCAN": 1.46, "PBEsol": 1.59, "LDA": 1.64, "HSE06": 1.53}, {"member": "n = 6 (Al36Mg6Hf6N48)", "r²SCAN+rVV10": 2.05, "r²SCAN": 1.99, "PBEsol": 2.14, "LDA": 2.22, "HSE06": 2.06}, {"member": "n = 12 (Al24Mg12Hf12N48)", "r²SCAN+rVV10": 3.01, "r²SCAN": 2.96, "PBEsol": 3.16, "LDA": 3.25, "HSE06": 2.96}], "agreement": {"margin": 0.015, "all methods": {"on_each_member's_sign": {"agree": 3, "disagree": 0}, "on_each_pair's_order": {"agree": 3, "disagree": 0}}, "r²SCAN against r²SCAN+rVV10": {"on_each_member's_sign": {"agree": 3, "disagree": 0}, "on_each_pair's_order": {"agree": 3, "disagree": 0}, "mean_difference": -0.0533, "mean_absolute_difference_as_percent_of_the_mean_size": 2.4, "mean_absolute_difference_in_changes_between_members_as_percent_of_their_mean_size": 0.7}, "PBEsol against r²SCAN+rVV10": {"on_each_member's_sign": {"agree": 3, "disagree": 0}, "on_each_pair's_order": {"agree": 3, "disagree": 0}, "mean_difference": 0.107, "mean_absolute_difference_as_percent_of_the_mean_size": 4.9, "mean_absolute_difference_in_changes_between_members_as_percent_of_their_mean_size": 4.7}, "LDA against r²SCAN+rVV10": {"on_each_member's_sign": {"agree": 3, "disagree": 0}, "on_each_pair's_order": {"agree": 3, "disagree": 0}, "mean_difference": 0.18, "mean_absolute_difference_as_percent_of_the_mean_size": 8.2, "mean_absolute_difference_in_changes_between_members_as_percent_of_their_mean_size": 7.3}, "HSE06 against r²SCAN+rVV10": {"on_each_member's_sign": {"agree": 3, "disagree": 0}, "on_each_pair's_order": {"agree": 3, "disagree": 0}, "mean_difference": -0.00667, "mean_absolute_difference_as_percent_of_the_mean_size": 1.2, "mean_absolute_difference_in_changes_between_members_as_percent_of_their_mean_size": 4.7}}}, {"quantity": "the wurtzite phase's d33 with its plane clamped, in pm/V", "methods_and_checks": ["DFT, for one domain at 0 K, from structures that the learned potential PET-MAD proposed. Each functional has its own relaxations. Against measurements, the constants d of stress-free cells in r²SCAN+rVV10 had errors of −22 to +28% (9 values) in AlN and its alloys."], "members": [{"member": "n = 0 (Al48N48)", "r²SCAN+rVV10": 3.92, "r²SCAN": 3.81, "PBEsol": 4.48, "LDA": 4.43, "HSE06": 4.02}, {"member": "n = 6 (Al36Mg6Hf6N48)", "r²SCAN+rVV10": 7.08, "r²SCAN": 6.87, "PBEsol": 8.14, "LDA": 8.07, "HSE06": 7.23}, {"member": "n = 12 (Al24Mg12Hf12N48)", "r²SCAN+rVV10": 15.03, "r²SCAN": 14.71, "PBEsol": 17.88, "LDA": 17.75, "HSE06": 14.86}], "agreement": {"margin": 0.05, "all methods": {"on_each_member's_sign": {"agree": 3, "disagree": 0}, "on_each_pair's_order": {"agree": 3, "disagree": 0}}, "r²SCAN against r²SCAN+rVV10": {"on_each_member's_sign": {"agree": 3, "disagree": 0}, "on_each_pair's_order": {"agree": 3, "disagree": 0}, "mean_difference": -0.213, "mean_absolute_difference_as_percent_of_the_mean_size": 2.5, "mean_absolute_difference_in_changes_between_members_as_percent_of_their_mean_size": 1.9}, "PBEsol against r²SCAN+rVV10": {"on_each_member's_sign": {"agree": 3, "disagree": 0}, "on_each_pair's_order": {"agree": 3, "disagree": 0}, "mean_difference": 1.49, "mean_absolute_difference_as_percent_of_the_mean_size": 17.2, "mean_absolute_difference_in_changes_between_members_as_percent_of_their_mean_size": 20.6}, "LDA against r²SCAN+rVV10": {"on_each_member's_sign": {"agree": 3, "disagree": 0}, "on_each_pair's_order": {"agree": 3, "disagree": 0}, "mean_difference": 1.41, "mean_absolute_difference_as_percent_of_the_mean_size": 16.2, "mean_absolute_difference_in_changes_between_members_as_percent_of_their_mean_size": 19.9}, "HSE06 against r²SCAN+rVV10": {"on_each_member's_sign": {"agree": 3, "disagree": 0}, "on_each_pair's_order": {"agree": 3, "disagree": 0}, "mean_difference": 0.0267, "mean_absolute_difference_as_percent_of_the_mean_size": 1.6, "mean_absolute_difference_in_changes_between_members_as_percent_of_their_mean_size": 2.9}}}, {"quantity": "the wurtzite phase's thickness coupling kt², in %", "methods_and_checks": ["DFT, for one domain at 0 K, from structures that the learned potential PET-MAD proposed. Each functional has its own relaxations. Against measurements, the coupling of stress-free cells in r²SCAN+rVV10 had errors of −4 to +94% (7 values) in AlN and its alloys."], "members": [{"member": "n = 0 (Al48N48)", "r²SCAN+rVV10": 6.8, "r²SCAN": 6.4, "PBEsol": 7.6, "LDA": 7.9, "HSE06": 7.1}, {"member": "n = 6 (Al36Mg6Hf6N48)", "r²SCAN+rVV10": 12.2, "r²SCAN": 11.5, "PBEsol": 13.5, "LDA": 14.1, "HSE06": 12.4}, {"member": "n = 12 (Al24Mg12Hf12N48)", "r²SCAN+rVV10": 24.0, "r²SCAN": 23.1, "PBEsol": 26.5, "LDA": 27.5, "HSE06": 23.2}], "agreement": {"margin": 0.15, "all methods": {"on_each_member's_sign": {"agree": 3, "disagree": 0}, "on_each_pair's_order": {"agree": 3, "disagree": 0}}, "r²SCAN against r²SCAN+rVV10": {"on_each_member's_sign": {"agree": 3, "disagree": 0}, "on_each_pair's_order": {"agree": 3, "disagree": 0}, "mean_difference": -0.667, "mean_absolute_difference_as_percent_of_the_mean_size": 4.7, "mean_absolute_difference_in_changes_between_members_as_percent_of_their_mean_size": 2.9}, "PBEsol against r²SCAN+rVV10": {"on_each_member's_sign": {"agree": 3, "disagree": 0}, "on_each_pair's_order": {"agree": 3, "disagree": 0}, "mean_difference": 1.53, "mean_absolute_difference_as_percent_of_the_mean_size": 10.7, "mean_absolute_difference_in_changes_between_members_as_percent_of_their_mean_size": 9.9}, "LDA against r²SCAN+rVV10": {"on_each_member's_sign": {"agree": 3, "disagree": 0}, "on_each_pair's_order": {"agree": 3, "disagree": 0}, "mean_difference": 2.17, "mean_absolute_difference_as_percent_of_the_mean_size": 15.1, "mean_absolute_difference_in_changes_between_members_as_percent_of_their_mean_size": 14.0}, "HSE06 against r²SCAN+rVV10": {"on_each_member's_sign": {"agree": 3, "disagree": 0}, "on_each_pair's_order": {"agree": 3, "disagree": 0}, "mean_difference": -0.1, "mean_absolute_difference_as_percent_of_the_mean_size": 3.0, "mean_absolute_difference_in_changes_between_members_as_percent_of_their_mean_size": 6.4}}}, {"quantity": "the wurtzite phase's C33, in GPa", "methods_and_checks": ["DFT, for one domain at 0 K, from structures that the learned potential PET-MAD proposed. Each functional has its own relaxations. Against measurements, the stiffness of stress-free cells in r²SCAN+rVV10 had errors of −16 to +14% (19 values) in AlN and its alloys."], "members": [{"member": "n = 0 (Al48N48)", "r²SCAN+rVV10": 384.0, "r²SCAN": 384.0, "PBEsol": 354.0, "LDA": 371.0, "HSE06": 381.0}, {"member": "n = 6 (Al36Mg6Hf6N48)", "r²SCAN+rVV10": 289.0, "r²SCAN": 289.0, "PBEsol": 263.0, "LDA": 275.0, "HSE06": 285.0}, {"member": "n = 12 (Al24Mg12Hf12N48)", "r²SCAN+rVV10": 200.0, "r²SCAN": 202.0, "PBEsol": 177.0, "LDA": 183.0, "HSE06": 199.0}], "agreement": {"margin": 1.5, "all methods": {"on_each_member's_sign": {"agree": 3, "disagree": 0}, "on_each_pair's_order": {"agree": 3, "disagree": 0}}, "r²SCAN against r²SCAN+rVV10": {"on_each_member's_sign": {"agree": 3, "disagree": 0}, "on_each_pair's_order": {"agree": 3, "disagree": 0}, "mean_difference": 0.667, "mean_absolute_difference_as_percent_of_the_mean_size": 0.2, "mean_absolute_difference_in_changes_between_members_as_percent_of_their_mean_size": 1.1}, "PBEsol against r²SCAN+rVV10": {"on_each_member's_sign": {"agree": 3, "disagree": 0}, "on_each_pair's_order": {"agree": 3, "disagree": 0}, "mean_difference": -26.3, "mean_absolute_difference_as_percent_of_the_mean_size": 9.0, "mean_absolute_difference_in_changes_between_members_as_percent_of_their_mean_size": 3.8}, "LDA against r²SCAN+rVV10": {"on_each_member's_sign": {"agree": 3, "disagree": 0}, "on_each_pair's_order": {"agree": 3, "disagree": 0}, "mean_difference": -14.7, "mean_absolute_difference_as_percent_of_the_mean_size": 5.0, "mean_absolute_difference_in_changes_between_members_as_percent_of_their_mean_size": 2.2}, "HSE06 against r²SCAN+rVV10": {"on_each_member's_sign": {"agree": 3, "disagree": 0}, "on_each_pair's_order": {"agree": 3, "disagree": 0}, "mean_difference": -2.67, "mean_absolute_difference_as_percent_of_the_mean_size": 0.9, "mean_absolute_difference_in_changes_between_members_as_percent_of_their_mean_size": 1.6}}}]}